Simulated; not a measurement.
{"step": "C2* → 2 C*", "face": "Rh(111)", "about": "Part of a network of reactions for the thermal atomic layer deposition of Rh on itself. The slab was cut from the crystal at rev-vdW-DF2's lattice (a = 3.811 Å), and is 6.6 Å thick, with its lowest 50% of atoms held. In rev-vdW-DF2's tests of this slab with Cl, CO and an adatom, a finer k-mesh than the energies' moved an energy of adsorption by up to 0.01 eV (0.6%), a wider cell (where the site was the same) by 0.04 eV (2.1%), and more held layers by 0.06 eV (3.0%), where the percentages are of those energies' mean size. The clean slab has no moment in rev-vdW-DF2, but r²SCAN+rVV10 has a magnetic state that is 3 meV an atom lower, which isn't used.", "method": "Plane-wave PAW DFT in our DFT code. rev-vdW-DF2 made the structures and vibrations, from starts that learned potentials proposed, and r²SCAN+rVV10, optB88-vdW and RPBE are single points on those structures. optB88-vdW is close kin to rev-vdW-DF2, so their agreement shows little, and RPBE has no dispersion, so it binds large fragments too weakly. A star marks what is adsorbed. Each fragment is alone in its cell on a clean face, where a film that grows is crowded and rough. Energies are electronic, with no zero-point energy unless they say so. The slab is Rh64, with its lowest 32 atoms held, in a cell of 1.01 nm² by 20 Å, with a dipole correction. Its k-mesh is 2×2 shifted for structures and 3×3 shifted for energies, which are extrapolated from a Gaussian smearing of 0.2 eV. Each energy had a search for lower electronic states. rev-vdW-DF2's also tested for a magnet, and the other methods have spin only where it found one. Wavenumbers are with the slab held still, so by the reduced mass the stretch of a bond to one of its atoms is too low, by up to about half where that atom is much the lighter. Reactants and products are each at their lowest found, and apart, from runs that aren't among those timed here. Atoms count as bonded within 1.22 times the sum of their covalent radii plus 0.1 Å, and hollows of different stacking aren't told apart.", "search": "The learned potential PET-MAD began 18 scans and 40 guesses with the bonds half made, and refined the lowest, which it also tried at 24 other places. Another learned potential climbed from 32 copies of the lowest tops. DFT tried 1 of the lowest paths, and a lower one may exist. Moves between sites and conformers are taken to be faster than the step. One calculator jumped between all these structures, which is the likely cause of any warning on its trajectory's energy.", "known_errors": ["Against 15 barriers of small molecules on Ru, Rh, Ir and NiAl, derived from measurements (three are those of functionals that match molecular beams, one of them RPBE), the mean absolute error was 0.41 eV (46% of the mean size) in rev-vdW-DF2, 0.50 (55%) in r²SCAN+rVV10, 0.35 (39%) in optB88-vdW and 0.16 (18%) in RPBE. On average rev-vdW-DF2 put the 7 from the gas 0.56 eV (77%) too low, the 5 splittings on the surface 0.29 eV (31%) too low and the 3 recombinations 0.28 eV (22%) too high. In rev-vdW-DF2, 29 differences between them of over 0.2 eV (0.87 on average) were 58% off, and 86% had the right sign. So rev-vdW-DF2 missed our pass mark (0.2 eV and 25%, with differences under 50% off and 85% right in sign). RPBE met it. Trends between faces are barely tested. No measured case had a halogen, a precursor or a large ligand, or was on Mo or a silicide.", "No measured case had B, Si, P, a bare cluster or a C–C scission, and the error in an energy of formation grows with each atom.", "A random 162 steps were searched again on PET-MAD alone, about three times as hard and from another seed. In rev-vdW-DF2 its top was over 0.1 eV lower (about 14% of a typical barrier) in 24, and that much higher in 11. Only 10 of the lower ones were converged saddles that lead to the products, and those were at most 0.5 eV lower.", "As a test of the program alone, VASP made r²SCAN+rVV10 single points on the same structures for 1099 steps of smaller fragments without spin. Its barriers differed from our DFT code's by a mean 0.004 eV (0.6% of their mean size), and by at most 0.03."], "outcome": "The top is a saddle that was converged on DFT's forces, with a negative curvature along its mode. DFT relaxations from its two sides gave the structures before and after it. Those could stop at 0.05 eV/Å, so either may be a shelf and no true minimum.", "top_above_the_reactants_eV": {"rev-vdW-DF2": 1.01, "r²SCAN+rVV10": 0.97, "optB88-vdW": 1.02, "RPBE": 1.04, "range": "0.07 eV, 7% of their mean size (0.05 eV without RPBE)"}, "reaction_energy_eV": {"rev-vdW-DF2": -0.73, "r²SCAN+rVV10": -0.9, "optB88-vdW": -0.69, "RPBE": -0.64, "range": "0.26 eV, 35% of their mean size (0.21 eV without RPBE)", "signs": "agree"}, "rates": {"about": "By transition-state theory, at kT/h over the highest in free energy of the top and the two sides, with no tunnelling, diffusion or count of equivalent paths. Where two fragments meet, a constant is per site, and is to be multiplied by both coverages. The adsorbate's atoms vibrate harmonically on a rigid slab, with imaginary modes and those under 50 cm⁻¹ raised to that, which understates the entropy of what is loosely bound.", "°C": [200, 300, 400], "forward": {"rev-vdW-DF2_zero_point_change_to_the_top_eV": -0.03, "rev-vdW-DF2_prefactor_over_the_top_at_300_°C_per_s": "5.5e+12", "log10_rate_constant_per_s": {"rev-vdW-DF2": [2.3, 4.2, 5.5], "r²SCAN+rVV10": [2.8, 4.5, 5.8], "optB88-vdW": [2.2, 4.1, 5.4], "RPBE": [2.0, 3.9, 5.2], "range": [0.8, 0.6, 0.6], "range_without_RPBE": [0.6, 0.4, 0.4]}}, "backward": {"rev-vdW-DF2_zero_point_change_to_the_top_eV": -0.03, "rev-vdW-DF2_prefactor_over_the_top_at_300_°C_per_s": "1.0e+13", "log10_rate_constant_per_s": {"rev-vdW-DF2": [-5.2, -2.0, 0.2], "r²SCAN+rVV10": [-6.6, -3.1, -0.7], "optB88-vdW": [-4.9, -1.7, 0.5], "RPBE": [-4.6, -1.5, 0.7], "range": [2.0, 1.6, 1.4], "range_without_RPBE": [1.7, 1.4, 1.2]}}}, "in_rev-vdW-DF2": {"apart": {"C2*": "C to 3 Rh (×2)", "C*": "C to 3 Rh"}, "along_the_path": {"before": {"eV_against_the_top_on_the_structures_mesh": -0.99, "parting_C1–C2_Å": 1.39, "bonded": "C to 3 Rh (×2)"}, "top": {"eV_against_the_top_on_the_structures_mesh": 0.0, "parting_C1–C2_Å": 2.29, "bonded": "C to 3 Rh (×2)"}, "after": {"eV_against_the_top_on_the_structures_mesh": -1.42, "parting_C1–C2_Å": 3.02, "bonded": "C to 3 Rh (×2)"}}, "at_the_top": {"bonds_to_the_slab_Å": {"C1–Rh(s)": [1.81, 1.9, 2.03], "C2–Rh(s)": [1.78, 1.9, 2.29]}, "bader_charge_e": -0.63, "bader_charges_e": {"C1": -0.33, "C2": -0.3}, "work_function_eV": {"clean": 5.43, "with_it": 5.59}, "d_band_centre_of_the_bonded_atoms_when_clean_eV": -1.77, "largest_move_of_a_slab_atom_Å": 0.25, "wavenumbers_cm-1": "225i 322 488 520 620 677", "structure_Å": "C1 0.00 0.00 1.13; C2 0.45 -2.24 1.21; Rh(s) -1.26 -1.10 0.22; Rh(s) 1.51 -1.01 0.23; Rh(s) 0.10 1.44 0.03; Rh(s) 0.05 -3.56 0.07"}}, "run_times": ["a search for a fragment's poses with the learned potential PET-MAD (66 atoms): 65 s on 16 vCPUs (AMD EPYC).", "a search for a step's saddles with the learned potential PET-MAD, 2 runs (66 atoms): 221 to 1,115 s each on 16 vCPUs (AMD EPYC).", "rev-vdW-DF2 search for a saddle and its ends in our DFT code, with the learned potential PET-MAD choosing the steps (66 atoms): 255 s on 16 vCPUs (AMD EPYC).", "rev-vdW-DF2 relaxation of a slab in our DFT code (64 atoms): 27 s on 16 vCPUs (AMD EPYC).", "rev-vdW-DF2 single point on a slab in our DFT code, with a search for lower electronic states, 3 runs (64 to 66 atoms): 15 to 267 s each on 16 vCPUs (AMD EPYC).", "r²SCAN+rVV10 single point on a slab in our DFT code, with a search for lower electronic states, 2 runs (64 to 66 atoms): 99 to 103 s each on 16 vCPUs (AMD EPYC).", "optB88-vdW single point on a slab in our DFT code, with a search for lower electronic states, 2 runs (64 to 66 atoms): 34 to 43 s each on 16 vCPUs (AMD EPYC).", "RPBE single point on a slab in our DFT code, with a search for lower electronic states, 2 runs (64 to 66 atoms): 25 to 28 s each on 16 vCPUs (AMD EPYC).", "searches for saddles and their ends with a learned potential, and not DFT (66 atoms): 17 s on one shared H100.", "rev-vdW-DF2 force constants of an adsorbate by finite differences in our DFT code (66 atoms): 102 s on 16 vCPUs (AMD EPYC)."]}